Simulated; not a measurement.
{"formula": "Ba2Mg7H18", "space_group": "P-1", "property": "electric field gradients and quadrupole couplings", "method": {"name": "r²SCAN", "program": "dft", "known_error": "In our tests on 74 crystals, 83 quadrupole couplings of various elements lay typically 10% from the measured ones, and within 25% four times in five, though small ones can be far off."}, "notes": ["The gradients are for atoms at rest. Vzz is the tensor's principal value of largest size. A coupling is the size of eQVzz/h, for the isotope's tabulated quadrupole moment Q (Stone, IAEA, INDC(NDS)-0833, 2021). A site's number counts its element's sites in the structure's order.", "Our tests had no ²H.", "The remaining notes are on the crystal's structure and ground state.", "The gap in r²SCAN is typically 20 to 30% too narrow, by our tests."], "caution": "Some of these results are doubtful; see the notes after them.", "structure": {"cell": {"a": 6.814, "b": 7.018, "c": 7.246, "alpha": 94.03, "beta": 92.49, "gamma": 116.35}, "sites": [["Ba", "2i", 0.3155, 0.687, 0.1315], ["Mg", "1a", 0, 0, 0], ["Mg", "2i", 0.1763, 0.3764, 0.6919], ["Mg", "2i", 0.1865, 0.8651, 0.6759], ["Mg", "2i", 0.3915, 0.2665, 0.3766], ["H", "2i", 0.0752, 0.2801, 0.9241], ["H", "2i", 0.0969, 0.1336, 0.2574], ["H", "2i", 0.0998, 0.599, 0.7812], ["H", "2i", 0.107, 0.7732, 0.4246], ["H", "2i", 0.2752, 0.0026, 0.9369], ["H", "2i", 0.2953, 0.1731, 0.6196], ["H", "2i", 0.3244, 0.5109, 0.4742], ["H", "2i", 0.471, 0.5559, 0.818], ["H", "2i", 0.4916, 0.9237, 0.6831]], "relaxed_in": "r²SCAN", "starting_structure": "a guess, made by putting other elements into another crystal's structure, and relaxing or resizing it with learned potentials"}, "values": {"sites": {"Ba": {"Vzz_1e21_V_per_m2": 2.08, "asymmetry": 0.28, "isotope": "137Ba", "quadrupole_coupling_size_MHz": 11.9, "highest_NQR_line_MHz": 6.01}, "Mg1": {"Vzz_1e21_V_per_m2": 0.87, "asymmetry": 0.81, "Vzz_axis": "at 84° to the line to its nearest atom, an H", "isotope": "25Mg", "quadrupole_coupling_size_MHz": 4.18, "highest_NQR_line_MHz": 1.14}, "Mg2": {"Vzz_1e21_V_per_m2": 0.83, "asymmetry": 0.62, "Vzz_axis": "at 89° to the line to its nearest atom, an H", "isotope": "25Mg", "quadrupole_coupling_size_MHz": 3.97, "highest_NQR_line_MHz": 1.12}, "Mg3": {"Vzz_1e21_V_per_m2": -0.91, "asymmetry": 0.23, "Vzz_axis": "towards a neighbouring H", "isotope": "25Mg", "quadrupole_coupling_size_MHz": 4.37, "highest_NQR_line_MHz": 1.3}, "Mg4": {"Vzz_1e21_V_per_m2": 0.65, "asymmetry": 0.61, "Vzz_axis": "towards a neighbouring H", "isotope": "25Mg", "quadrupole_coupling_size_MHz": 3.13, "highest_NQR_line_MHz": 0.883}, "H1": {"Vzz_1e21_V_per_m2": 0.47, "asymmetry": 0.4, "isotope": "2H", "quadrupole_coupling_size_MHz": 0.032, "highest_NQR_line_MHz": 0.027}, "H2": {"Vzz_1e21_V_per_m2": -0.49, "asymmetry": 0.83, "isotope": "2H", "quadrupole_coupling_size_MHz": 0.034, "highest_NQR_line_MHz": 0.032}, "H3": {"Vzz_1e21_V_per_m2": 0.43, "asymmetry": 0.43, "isotope": "2H", "quadrupole_coupling_size_MHz": 0.029, "highest_NQR_line_MHz": 0.025}, "H4": {"Vzz_1e21_V_per_m2": 0.63, "asymmetry": 0.57, "isotope": "2H", "quadrupole_coupling_size_MHz": 0.044, "highest_NQR_line_MHz": 0.039}, "H5": {"Vzz_1e21_V_per_m2": -0.24, "asymmetry": 0.91, "isotope": "2H", "quadrupole_coupling_size_MHz": 0.016, "highest_NQR_line_MHz": 0.016}, "H6": {"Vzz_1e21_V_per_m2": -0.35, "asymmetry": 0.52, "isotope": "2H", "quadrupole_coupling_size_MHz": 0.024, "highest_NQR_line_MHz": 0.021}, "H7": {"Vzz_1e21_V_per_m2": -0.178, "asymmetry": 0.49, "isotope": "2H", "quadrupole_coupling_size_MHz": 0.012, "highest_NQR_line_MHz": 0.011}, "H8": {"Vzz_1e21_V_per_m2": -0.23, "asymmetry": 0.85, "isotope": "2H", "quadrupole_coupling_size_MHz": 0.016, "highest_NQR_line_MHz": 0.015}, "H9": {"Vzz_1e21_V_per_m2": 0.56, "asymmetry": 0.69, "isotope": "2H", "quadrupole_coupling_size_MHz": 0.038, "highest_NQR_line_MHz": 0.035}}}, "ground_state": {"method": "r²SCAN", "program": "dft", "energy_above_hull_meV_per_atom": 0, "magnetic_order": "none"}, "notes_on_the_results": {"notes": ["Where the asymmetry is near 1, Vzz's sign and axis say little."]}, "run_times": {"this_property": ["r²SCAN single point with electric field gradients (27 atoms, 144 k-points): 6 s on 16 vCPUs (AMD EPYC)."]}}